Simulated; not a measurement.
{"formula": "ZrV2F8", "space_group": "C2/m", "property": "relaxed structure and formation energy", "method": {"name": "r²SCAN+U (U = 1 eV on V)", "program": "dft", "known_error": "On oxides and halides with a U in our tests, it missed measured formation enthalpies by 0.03 eV per atom and volumes by 1% on average. Its competing phases and elements may have used any of our builds. Put on one zero, their energies agreed within 0.13 meV per atom in nine of ten, but about one magnetic run in fifty ended in another state."}, "notes": ["A learned potential took the relaxation's first steps, and DFT finished it. No distortion of lower symmetry was looked for, except any that an order of spins or orbitals brings, so the crystal may be unstable against one.", "The hull is built from a list of measured and predicted phases of these elements, in the same method. Most of those were relaxed by a learned potential and then loosely by DFT, which in a few left the potential's cell as it was.", "The energies of the metals with a U, and of O₂, F₂ and Cl₂, each have a shift that is fitted to measured formation enthalpies.", "In our tests on fluorides of Cr and Co, the method favoured the metal's higher valence by about 0.2 eV per metal atom, which bears on the energy above the hull.", "A label such as F1 counts that element's sites, in the structure's order.", "The formation energy is relative to ω-Zr (not its usual form), V's fitted energy and F₂'s fitted energy.", "Our list of phases has no other structure of this formula, so none was compared.", "In our tests on five chlorides and bromides, the gap in r²SCAN with a U was up to 1.5 eV too narrow. We have tested no fluoride, whose gap may be several eV too narrow.", "r²SCAN+U can choose the wrong magnetic order, or give one to a crystal that really has none."], "structure": {"cell": {"a": 9.598, "b": 7.115, "c": 4.283, "beta": 93.9}, "sites": [["Zr", "2a", 0, 0, 0], ["V", "4i", 0.3824, 0, 0.737], ["F", "4i", 0.1679, 0, 0.7445], ["F", "4i", 0.4003, 0, 0.2404], ["F", "8j", 0.099, 0.2093, 0.2457]], "relaxed_in": "r²SCAN+U (U = 1 eV on V)", "before_relaxation": {"source": "a calculated one from the Alexandria database", "space_group": "C2/m", "cell": {"a": 9.86, "b": 7.228, "c": 4.369, "beta": 93.19}, "sites": [["Zr", "2a", 0, 0, 0], ["V", "4i", 0.3802, 0, 0.738], ["F", "4i", 0.1675, 0, 0.7461], ["F", "4i", 0.4044, 0, 0.2421], ["F", "8j", 0.098, 0.2076, 0.2431]]}}, "values": {"formation_energy_eV_per_atom": -3.422, "energy_above_hull_meV_per_atom": 60, "band_gap_eV": 1.97, "gap_is_direct": false, "least_direct_gap_eV": 2.07, "density_g_per_cm3": 3.93, "volume_Å3_per_atom": 13.26, "magnetic_order": "antiferromagnetic", "kind_of_order_is_decided_in_this_method": true, "net_moment_μB_per_formula_unit": 0.0, "dimensions_of_bonding": 3, "is_polar": false, "nearest_neighbours_Å": {"Zr–F": 2.01, "V–F": 2.06}, "neighbours": {"Zr": "6 F (2 at 2.01 and 4 at 2.02 Å) [ZrF₆ octahedron, angles 85 to 95°]", "V": "6 F (1 at 2.06, 3 at 2.08 and 2 at 2.15 Å) [VF₆ octahedron, angles 84 to 99°]", "F1": "1 Zr at 2.01 Å and 1 V at 2.06 Å (Zr–F–V 148°)", "F2": "3 V (1 at 2.08 and 2 at 2.15 Å)", "F3": "1 Zr at 2.02 Å and 1 V at 2.08 Å (Zr–F–V 142°)"}, "shortest_distances_of_other_pairs_Å": {"V–V": 3.08, "Zr–V": 3.88}, "lowest_mixture_of_other_formulas": [{"formula": "VF2", "space_group": "P4_2/mnm", "share_of_atoms": 0.545, "formation_energy_eV_per_atom": -2.998, "structure_is_from": "the Materials Project"}, {"formula": "ZrF4", "space_group": "P2_1/c", "share_of_atoms": 0.455, "formation_energy_eV_per_atom": -4.062, "structure_is_from": "the Materials Project"}], "energy_above_that_mixture_meV_per_atom": 60}, "notes_on_the_results": {"notes": ["Through its 6 F, Zr shares corners with 6 V. Through its 6 F, V shares edges with 2 V, and corners with 3 Zr and 2 V (V–F–V 171°).", "Occupations of the d shells' natural orbitals, out of 1 for each spin, with U = 1 eV on V: V, majority 0.99 × 3, 0.11, 0.10 and minority 0.10, 0.08, 0.03 × 3.", "The band gap is indirect, from the zone-boundary point k = (0, 0, 0.5) to Γ. The least direct gap lies at the zone-boundary point k = (1, 0, 0). Here k is in the reciprocal axes of the conventional cell."]}, "run_times": {"relaxation_and_ground_state": ["The learned potential PET-OMat, first guess at the structure, which DFT may not use (11 atoms): 8 s on 4 vCPUs (AMD EPYC).", "r²SCAN+U single point, 11 runs: from 7 s (11 atoms, 72 k-points, light settings) to 19 s (22 atoms, 32 k-points, spin-polarised, light settings) on 4 vCPUs (AMD EPYC), summing to 2.5 min.", "r²SCAN+U single point, 6 runs (spin-polarised): from 4 s (22 atoms, 32 k-points, light settings) to 14 s (11 atoms, 288 k-points) on 16 vCPUs (AMD EPYC), summing to 53 s.", "r²SCAN+U relaxation, 2 runs (11 atoms, 72 k-points, spin-polarised): 12 s (5 steps) and 13 s (7 steps) on 16 vCPUs (AMD EPYC).", "r²SCAN+U single point with band energies, 2 runs (11 atoms, 288 k-points, spin-polarised): 15 s (bands at 30 k-points) and 22 s (bands at 125 k-points) on 16 vCPUs (AMD EPYC).", "Together these used 41 vCPU-minutes."]}}